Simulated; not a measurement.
{"formula": "SrLa2O4", "space_group": "Fd-3m", "property": "point defect", "of": {"defect": "interstitial Sr"}, "method": {"name": "HSE06 supercell at one k-point, with the atoms held where r²SCAN left them after a search in PBEsol, and corrected for its size", "program": "VASP 6.6.1, with our DFT code for the band gap and the permittivities, and pydefect 0.10.1 for the correction"}, "notes": ["Charges from +2 to 0 were calculated, in a supercell of 56 atoms whose images lie 10.3 Å apart. There, at one mean-value k-point, away from Γ, VASP relaxed nine defect structures with PBEsol, and then, with r²SCAN, the best at each charge that the defect held. A relaxation stops, often at its first step in the second functional, once it is predicted to gain under 4 meV more in the first or 8 meV in the second, and that gain is counted. One that runs out of steps may have up to 50 meV left. The size correction (after Kumagai and Oba) uses a static permittivity of 16.8.", "Only its likeliest places were calculated, so a lower one may have been missed. Only the nearest neighbours are listed, so longer bonds may be left out.", "The remaining notes are on the crystal's structure and ground state.", "The gap in r²SCAN is typically 20 to 30% too narrow, by our tests."], "caution": "Some of these results are doubtful; see the notes after them.", "values": {"host_band_gap_eV": 5.14, "stable_charges": null, "transition_levels": [{"charges": "+2/+1", "above_valence_band_eV": null, "below_conduction_band_eV": null}, {"charges": "+1/0", "above_valence_band_eV": null, "below_conduction_band_eV": null}]}, "structure": {"origin_choice": 2, "cell": {"a": 10.321}, "sites": [["Sr", "8a", 0.125, 0.125, 0.125], ["La", "16d", 0.5, 0.5, 0.5], ["O", "32e", 0.264, 0.264, 0.264]], "relaxed_in": "r²SCAN", "starting_structure": "a calculated one from the Materials Project"}, "ground_state": {"method": "r²SCAN", "program": "our DFT code", "energy_above_hull_meV_per_atom": 72, "magnetic_order": "none"}, "notes_on_the_results": {"notes": ["VASP then ran HSE06 on three of the defect's structures and on the perfect cell, with the atoms held. Those are the states that were stable in r²SCAN or might become so, and the hybrid hasn't tested any other charge. The valence-band top is the perfect cell's highest level, moved by r²SCAN's step from its k-point to the true top, and the gap of 5.1 eV is HSE06's by our DFT code.", "The study in r²SCAN has these doubts. At a charge of +1 the electron settles on La, whose empty 4f levels r²SCAN puts too low, so that charge's energy and levels aren't settled. Whether a charge more negative than +1 is stable isn't known, since that turns on an energy that this method can't give. The hybrid ran only on its structures, so a level beside a charge of +1 isn't settled here either.", "As the Fermi level rises through the gap, the defect's charge seems to go from +2 to +1, then 0. (+2/+1) isn't settled: at a charge of +1, the study in r²SCAN, with self-interaction taken out, traps its electron, and the hybrid binds it less than that study does, and by under 0.6 eV if at all, on a structure from that study. (+1/0) isn't settled: at a charge of +1, the study in r²SCAN, with self-interaction taken out, traps its electron, and the hybrid binds it less than that study does, and by under 0.6 eV if at all, on a structure from that study. It isn't known whether the defect can turn negative.", "Counting from the valence-band top, the study from r²SCAN's energies, in the same gap, has (+2/+1) at 4.39 eV; (+1/0) not settled. That study's energy at a charge of +1 isn't plain r²SCAN's, whose self-interaction tends to spread a carrier. The trapped electron's energy is taken from its orbital, as calculated in the same structure without that carrier. Not all of that study's levels are settled.", "At a charge of +2, it has 5 O at 2.39 to 2.69 Å, and one Sr atom has moved 1.8 Å away from it.", "With self-interaction taken out, the study in r²SCAN traps an electron 0.75 eV from the conduction-band bottom, at a charge of +1. Methods can differ by half an eV or more on such a carrier, even on one structure.", "Much of the conduction-band bottom lies on La, whose 4f levels r²SCAN misplaces, so the defect's levels are less sure than usual.", "These further numbers aren't settled. A state at a charge of +1 isn't counted, since a carrier is bound less than in r²SCAN with its self-interaction taken out. If it is counted, then by HSE06's own states, at +2 and +1, (+2/+1) lies 0.27 eV below the conduction-band bottom.", "HSE06 often makes so wide a gap too narrow, by a few tenths of an eV or, in the widest, by over 2 eV, so levels may lie further from one edge or both than is given, and one just inside the true gap may be missed.", "The remaining notes are on the crystal's structure and ground state.", "Another structure of this formula, one from the Materials Project in space group Pnma, lies 30 meV per atom below the crystal."], "on_the_method": {"known_error": "This sort of defect wasn't checked systematically, but donors' levels deeper than 0.1 eV were 0.3 eV from measured ones on average, and anion vacancies' 0.5 eV."}}, "run_times": {"this_property": ["Our DFT code, r²SCAN single point (14 atoms, 4×4×4 k-mesh): 8 s on 4 vCPUs (AMD EPYC).", "Our DFT code, HSE06 single point with band energies (14 atoms, 3×3×3 k-mesh, bands at 2 k-points): 36 s on 16 vCPUs (AMD EPYC).", "Our DFT code, r²SCAN single point with band energies (14 atoms, 4×4×4 k-mesh, bands at 4 k-points): 10 s on 4 vCPUs (AMD EPYC).", "Our DFT code, r²SCAN DFPT Γ-point phonons, permittivity and Born charges with their ground state (14 atoms, 4×4×4 k-mesh, further k-points of its own for the field's response): 31 s on 16 vCPUs (AMD EPYC).", "pydefect, finite-size charge corrections, 18 runs: 2 to 7 s each on 4 vCPUs (AMD EPYC), summing to 58 s.", "Its runs, timed or not, include those on the perfect crystal, and the semilocal search for the defect's structures."]}}